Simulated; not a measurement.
{"formula": "NiTa2O6", "space_group": "P4_2/mnm", "property": "the electronic and static permittivities, Born charges and optical vibrations at Γ", "method": {"name": "the dielectric response, starting from the crystal as relaxed in PBE+D3", "program": "our DFT code", "run_in": "PBE+D3", "as_run": ["Our DFT code calculated the response to a field and the vibrations at Γ by perturbation theory in PBE+D3, for the relaxed crystal, in its magnetic order and averaged over that order's domains."], "by_quantity": ["birefringence: PBE+D3, of the electrons alone, at long wavelengths; in size", "refractive index: PBE+D3, of the electrons alone, at long wavelengths"], "in_general": "Perturbation theory gives the electronic permittivity and, except in most magnets, the Born charges. Where it can't take the ground state's functional, another stands in. Harmonic vibrations give the ions' part. Against measurements, r²SCAN's electronic permittivity was typically 5% off (HSE06's 2%), at worst 31% high or 66% low, and the top frequency 3%. Across 120 crystals, r²SCAN's static permittivity was typically 4% off below 20, and 21% above. Our DFT code gives the electrons' response and force constants. A repeat uses VASP. Our own scripts take slopes where runs give only forces or Berry phases, impose symmetry and sum rules, find the modes, and apply Gonze and Lee's formulas.", "caveats": ["In our tests r²SCAN's ε∞ was 7% above measurement in GaAs, but 29% in Cu₂O, whose band edge has d states."]}, "notes": ["Our DFT code calculated the response to a field and the vibrations at Γ by perturbation theory in PBE+D3, for the relaxed crystal, in its magnetic order and averaged over that order's domains."], "caution": "Some of these results are doubtful; see the notes after them.", "values": {"electronic_permittivity": 6.64, "static_permittivity": 32.4, "refractive_index": 2.578, "birefringence": 0.062, "lowest_optical_vibration_at_Γ_in_cm⁻¹": 33, "highest_vibration_at_Γ_without_the_longitudinal_shift_in_cm⁻¹": 853, "highest_vibration_at_Γ_with_the_longitudinal_shift_in_cm⁻¹": 853}, "structure": {"cell": {"a": 4.753, "c": 9.079}, "sites": [["Ni", "2a", 0, 0, 0], ["Ta", "4e", 0, 0, 0.3309], ["O", "4f", 0.3086, 0.3086, 0], ["O", "8j", 0.297, 0.297, 0.3268]], "relaxed_in": "PBE+D3", "starting_structure": "a measured one from the Crystallography Open Database"}, "notes_on_the_results": {"notes": ["Electronic permittivity ε∞, with the ions held: 6.54 in the plane of a and b and 6.86 along c, with a mean of 6.64. Well below the gap and above the vibrations, the mean gives a refractive index of 2.578, and the birefringence is 0.062, with the higher index for a field along c. In PBE+D3, whose gaps are usually too narrow, the least direct gap is only 1.50 eV, so the index and the figures that follow from it may be too large. In our tests r²SCAN's ε∞ was 7% above measurement in GaAs, but 29% in Cu₂O, whose band edge has d states.", "Born charges in e, as means over directions: Ni +2.07 (principal values +1.68, +2.12 and +2.41), Ta +7.53 (principal values +6.14, +8.15 and +8.29), O1 −2.72 (principal values −4.03, −2.97 and −1.17), O2 −2.92 (principal values −5.26, −2.30 and −1.21).", "Static permittivity, with the ions free and the cell held: 29.4 in the plane of a and b and 38.3 along c, with a mean of 32.4. Of the 25.7 that the ions add to the mean, 8.42 comes from the vibration at 271 cm⁻¹ (kinetic energy 72% O and 22% Ni), 4.85 from that at 228 cm⁻¹ (41% Ni, 38% Ta and 21% O) and 4.57 from that at 242 cm⁻¹ (59% O, 30% Ni and 11% Ta). The lowest vibration that adds 0.1 or more is at 187 cm⁻¹ (65% Ni, 23% Ta and 12% O), and adds 2.42. The polar vibrations' mean frequency, weighted by what each adds and taken over inverse squares, is 252 cm⁻¹.", "Optical vibrations at Γ, without the longitudinal shift, run from 33 to 853 cm⁻¹, and number 51. The lowest one's kinetic energy is 99% Ta, and the highest one's 99% O. With the field that a long polar wave brings, the polar vibrations reach 839 cm⁻¹ at most, so the highest frequency is still the 853 of one that isn't polar."], "on_the_method": {"caveats": ["In PBE+D3, whose gaps are usually too narrow, the least direct gap is only 1.50 eV, so the index and the figures that follow from it may be too large."]}}, "run_times": {"this_calculation": ["Our DFT code, PBE+D3 DFPT Γ-point phonons, permittivity and Born charges with their ground state (36 atoms, 60 k-points, 240-point k-mesh for the field's response in a reduced basis, spin-polarised): 2.6 h on 16 vCPUs (Intel Xeon)."]}}